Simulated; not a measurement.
{"formula": "VNi2Ru", "space_group": "P4/mmm", "property": "orbital make-up of the electronic states", "method": {"name": "r²SCAN, with Löwdin's projections of the states", "program": "our DFT code", "known_error": "In our tests on 61 crystals, our DFT code and VASP agreed within 0.05 eV on a centre and 1 point on a share nine times in ten, but another choice of orbitals often changes a share by 10 to 60% of itself, and typically moves a centre by 0.1 eV, or by 0.3 for an early metal's d and 0.7 for a metal's p."}, "notes": ["Our DFT code projects the states on free atoms' orbitals, made orthogonal by Löwdin's method, and our own script averages over energy, so counts and shares are approximate.", "A shell's centre is the mean energy of the middle 80% of its filled states, over all its element's atoms, and its marks are the means around their 10% and 90% points. Its count includes its share of the bonds, so a formally empty shell has one too.", "Energies are from the Fermi level, and states are counted down to −12 eV, or −17 for V 3d. A shell may have gaps between its marks, so its centre is a mean and needn't be a level. Weight in a distant band can pull a mark far out, and the centre too.", "Densities of states are of both spins, and are converged to about 5%, except beside narrow peaks and in dips. Those at the Fermi level are averaged over about 0.1 eV, so beside a steep edge they take in its tail.", "The rest of the states lies in shells that aren't named, such as most elements' outer s, or in no orbital, as between the atoms. Most metals' empty p shells aren't projected on, so their neighbours' counts and shares take in part of that weight."], "caution": "The crystal's structure or ground state is in some doubt; see the notes after the results.", "structure": {"cell": {"a": 3.521, "c": 3.797}, "sites": [["V", "1a", 0, 0, 0], ["Ni", "2e", 0, 0.5, 0.5], ["Ru", "1c", 0.5, 0.5, 0]], "relaxed_in": "r²SCAN", "starting_structure": "a calculated one from the Alexandria database"}, "values": {"filled_shells": {"V 3d": {"electrons_per_atom": 3.9, "centre_eV": -2.72, "lower_mark_eV": -5.0, "upper_mark_eV": -0.7}, "Ni 3d": {"electrons_per_atom": 8.8, "centre_eV": -2.4, "lower_mark_eV": -4.3, "upper_mark_eV": -1.0}, "Ru 4d": {"electrons_per_atom": 7.4, "centre_eV": -3.19, "lower_mark_eV": -5.2, "upper_mark_eV": -0.8}}, "states_at_the_fermi_level_per_eV_per_atom": 0.45, "mean_states_per_eV_per_atom_in_ranges_from_the_fermi_level": {"−1.5 to 0 eV": 1.18, "−0.3 to 0 eV": 0.5, "0 to 0.3 eV": 0.72, "0 to 1.5 eV": 1.17}, "shares_at_the_fermi_level_percent": {"Ni 3d": 51, "Ru 4d": 24, "V 3d": 19, "the rest": 6}, "states_at_the_fermi_level_per_eV_per_atom_of_its_element": {"V 3d": 0.35, "Ni 3d": 0.46, "Ru 4d": 0.44}}, "ground_state": {"method": "r²SCAN", "program": "our DFT code", "energy_above_hull_meV_per_atom": 4, "magnetic_order": "ferrimagnetic"}, "notes_on_the_results": {"notes": ["Within 1.5 eV of the Fermi level the density of states, per eV and atom and averaged over about 0.1 eV, is highest (1.95) at −1.30 eV. Within 1.5 eV of the Fermi level it is lowest (0.43) at −0.05 eV.", "The remaining notes are on the crystal's structure and ground state.", "DFT often gives a metal weak moments that the real one lacks, so this one's may not be real."]}, "run_times": {"this_property": ["Our DFT code, r²SCAN single point with density of states (4 atoms, 900 k-points, 6,137-point k-mesh for the density of states, spin-polarised): 54 s on 4 vCPUs (AMD EPYC)."]}}